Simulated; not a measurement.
{"step": "(CH3)2NNH2* + O* → CH3N(CH2)NH2* + OH*", "face": "Ru(0001)", "about": "Part of a network of reactions for the thermal atomic layer deposition of Ru on itself. The slab was cut from the crystal at rev-vdW-DF2's lattice (a = 2.711, c = 4.276 Å), and is 6.4 Å thick, with its lowest 50% of atoms held. In rev-vdW-DF2's tests of this slab with Cl, CO and an adatom, a finer k-mesh than the energies' moved an energy of adsorption by up to 0.01 eV (0.5%), a wider cell (where the site was the same) by 0.01 eV (0.6%), and more held layers by 0.07 eV (3.3%), where the percentages are of those energies' mean size.", "method": "Plane-wave PAW DFT in our DFT code. rev-vdW-DF2 made the structures and vibrations, from starts that learned potentials proposed, and r²SCAN+rVV10, optB88-vdW and RPBE are single points on those structures. optB88-vdW is close kin to rev-vdW-DF2, so their agreement shows little, and RPBE has no dispersion, so it binds large fragments too weakly. A star marks what is adsorbed. Each fragment is alone in its cell on a clean face, where a film that grows is crowded and rough. Energies are electronic, with no zero-point energy unless they say so. The slab is Ru64, with its lowest 32 atoms held, in a cell of 1.02 nm² by 25 Å, with a dipole correction. Its k-mesh is 2×2 shifted for structures and 3×3 shifted for energies, which are extrapolated from a Gaussian smearing of 0.2 eV. Each energy had a search for lower electronic states. rev-vdW-DF2's also tested for a magnet, and the other methods have spin only where it found one. Wavenumbers are with the slab held still, so by the reduced mass the stretch of a bond to one of its atoms is too low, by up to about half where that atom is much the lighter. Reactants and products are each at their lowest found, and apart, from runs that aren't among those timed here. Atoms count as bonded within 1.22 times the sum of their covalent radii plus 0.1 Å, and hollows of different stacking aren't told apart.", "search": "The learned potential PET-MAD began 18 scans and 40 guesses with the bonds half made, and refined the lowest, which it also tried at 24 other places. Another learned potential climbed from 32 copies of the lowest tops. DFT tried 2 of the lowest paths, and a lower one may exist. Moves between sites and conformers are taken to be faster than the step. One calculator jumped between all these structures, which is the likely cause of any warning on its trajectory's energy.", "known_errors": ["Against 15 barriers of small molecules on Ru, Rh, Ir and NiAl, derived from measurements (three are those of functionals that match molecular beams, one of them RPBE), the mean absolute error was 0.41 eV (46% of the mean size) in rev-vdW-DF2, 0.50 (55%) in r²SCAN+rVV10, 0.35 (39%) in optB88-vdW and 0.16 (18%) in RPBE. On average rev-vdW-DF2 put the 7 from the gas 0.56 eV (77%) too low, the 5 splittings on the surface 0.29 eV (31%) too low and the 3 recombinations 0.28 eV (22%) too high. In rev-vdW-DF2, 29 differences between them of over 0.2 eV (0.87 on average) were 58% off, and 86% had the right sign. So rev-vdW-DF2 missed our pass mark (0.2 eV and 25%, with differences under 50% off and 85% right in sign). RPBE met it. Trends between faces are barely tested. No measured case had a halogen, a precursor or a large ligand, or was on Mo or a silicide.", "A random 162 steps were searched again on PET-MAD alone, about three times as hard and from another seed. In rev-vdW-DF2 its top was over 0.1 eV lower (about 14% of a typical barrier) in 24, and that much higher in 11. Only 10 of the lower ones were converged saddles that lead to the products, and those were at most 0.5 eV lower.", "As a test of the program alone, VASP made r²SCAN+rVV10 single points on the same structures for 1099 steps of smaller fragments without spin. Its barriers differed from our DFT code's by a mean 0.004 eV (0.6% of their mean size), and by at most 0.03."], "outcome": "The top is a saddle that was converged on DFT's forces, with a negative curvature along its mode. DFT relaxations from its two sides gave the structures before and after it. Those could stop at 0.05 eV/Å, so either may be a shelf and no true minimum.", "top_above_the_reactants_eV": {"rev-vdW-DF2": 1.38, "r²SCAN+rVV10": 1.4, "optB88-vdW": 1.48, "RPBE": 1.53, "range": "0.15 eV, 10% of their mean size (0.10 eV without RPBE)"}, "reaction_energy_eV": {"rev-vdW-DF2": 0.23, "r²SCAN+rVV10": 0.23, "optB88-vdW": 0.31, "RPBE": 0.36, "range": "0.13 eV, 46% of their mean size (0.08 eV without RPBE)", "signs": "agree"}, "rates": {"about": "By transition-state theory, at kT/h over the highest in free energy of the top and the two sides, with no tunnelling, diffusion or count of equivalent paths. Where two fragments meet, a constant is per site, and is to be multiplied by both coverages. The adsorbate's atoms vibrate harmonically on a rigid slab, with imaginary modes and those under 50 cm⁻¹ raised to that, which understates the entropy of what is loosely bound.", "°C": [200, 300, 400], "forward": {"rev-vdW-DF2_zero_point_change_to_the_top_eV": -0.16, "rev-vdW-DF2_prefactor_over_the_top_at_300_°C_per_s": "1.7e+12", "log10_rate_constant_per_s": {"rev-vdW-DF2": [-0.7, 1.6, 3.2], "r²SCAN+rVV10": [-1.0, 1.3, 3.0], "optB88-vdW": [-1.8, 0.7, 2.4], "RPBE": [-2.4, 0.2, 2.0], "range": [1.7, 1.4, 1.2], "range_without_RPBE": [1.1, 0.9, 0.8]}}, "backward": {"rev-vdW-DF2_zero_point_change_to_the_top_eV": -0.1, "rev-vdW-DF2_prefactor_over_the_top_at_300_°C_per_s": "2.8e+12", "log10_rate_constant_per_s": {"rev-vdW-DF2": [1.3, 3.3, 4.6], "r²SCAN+rVV10": [1.1, 3.1, 4.5], "optB88-vdW": [1.1, 3.1, 4.5], "RPBE": [1.1, 3.1, 4.5], "range": [0.2, 0.2, 0.1], "range_without_RPBE": [0.2, 0.2, 0.1]}}}, "in_rev-vdW-DF2": {"apart": {"(CH3)2NNH2*": "N to 1 Ru (×2)", "O*": "O to 3 Ru", "CH3N(CH2)NH2*": "C to 1 Ru; N to 1 Ru (×2)", "OH*": "O to 3 Ru"}, "along_the_path": {"before": {"eV_against_the_top_on_the_structures_mesh": -1.45, "parting_C1–H4_Å": 1.1, "forming_H4–O13_Å": 2.96, "bonded": "N to 1 Ru (×2); O to 3 Ru"}, "top": {"eV_against_the_top_on_the_structures_mesh": 0.0, "parting_C1–H4_Å": 1.45, "forming_H4–O13_Å": 1.25, "bonded": "C to 1 Ru; H to 1 Ru; N to 1 Ru (×2); O to 3 Ru"}, "after": {"eV_against_the_top_on_the_structures_mesh": -1.04, "parting_C1–H4_Å": 3.93, "forming_H4–O13_Å": 0.97, "bonded": "C to 1 Ru; N to 1 Ru (×2); O to 3 Ru"}}, "at_the_top": {"bonds_to_the_slab_Å": {"C1–Ru(s)": [2.36], "H4–Ru(s)": [1.9], "N5–Ru(s)": [2.26], "N10–Ru(s)": [2.19], "O13–Ru(s)": [2.04, 2.06, 2.27]}, "own_bonds_Å": {"C1–N5": 1.48, "N5–C6": 1.48, "N5–N10": 1.47, "H4–O13": 1.25}, "bader_charge_e": -0.7, "bader_charges_e": {"C1": 0.01, "N5": -0.65, "C6": 0.28, "N10": -0.69, "O13": -0.97}, "work_function_eV": {"clean": 5.3, "with_it": 3.79}, "d_band_centre_of_the_bonded_atoms_when_clean_eV": -1.46, "largest_move_of_a_slab_atom_Å": 0.11, "wavenumbers_cm-1": "1390i 115 129 152 204 273 288 309 325 343 425 441 505 564 575 631 770 911 994 1038 1059 1101 1128 1154 1194 1273 1371 1390 1417 1434 1543 1574 2781 2899 2983 3000 3039 3220 3314", "structure_Å": "C1 0.00 0.00 2.31; H2 -0.44 0.28 3.30; H3 0.16 -1.09 2.35; H4 -1.23 0.60 1.83; N5 1.31 0.67 2.16; C6 2.25 0.34 3.25; H7 2.44 -0.74 3.22; H8 3.20 0.86 3.08; H9 1.82 0.62 4.23; N10 1.04 2.11 2.11; H11 0.32 2.36 2.82; H12 1.92 2.60 2.34; O13 -2.27 1.12 1.39; Ru(s) -0.71 0.15 0.06; Ru(s) 1.95 0.23 0.04; Ru(s) 0.65 2.59 0.02; Ru(s) -2.12 2.66 0.06; Ru(s) -3.54 0.18 0.07"}}, "run_times": ["a search for a fragment's poses with the learned potential PET-MAD (76 atoms): 376 s on 16 vCPUs (AMD EPYC).", "a search for a step's saddles with the learned potential PET-MAD (77 atoms): 1,155 s on 16 vCPUs (AMD EPYC).", "rev-vdW-DF2 search for a saddle and its ends in our DFT code, with the learned potential PET-MAD choosing the steps (77 atoms): 873 s on 16 vCPUs (AMD EPYC).", "rev-vdW-DF2 relaxation of a slab in our DFT code (64 atoms): 29 s on 16 vCPUs (AMD EPYC).", "rev-vdW-DF2 single point on a slab in our DFT code, with a search for lower electronic states, 3 runs (64 to 77 atoms): 18 to 326 s each on 16 vCPUs (AMD EPYC).", "r²SCAN+rVV10 single point on a slab in our DFT code, with a search for lower electronic states, 2 runs (64 to 77 atoms): 115 to 277 s each on 16 vCPUs (AMD EPYC).", "optB88-vdW single point on a slab in our DFT code, with a search for lower electronic states, 2 runs (64 to 77 atoms): 35 to 79 s each on 16 vCPUs (AMD EPYC).", "RPBE single point on a slab in our DFT code, with a search for lower electronic states, 2 runs (64 to 77 atoms): 31 to 64 s each on 16 vCPUs (AMD EPYC).", "searches for saddles and their ends with a learned potential, and not DFT (77 atoms): 14 s on one shared H100.", "rev-vdW-DF2 force constants of an adsorbate by finite differences in our DFT code, 3 runs (77 atoms): 526 to 644 s each on 16 vCPUs (AMD EPYC, Intel Xeon)."]}